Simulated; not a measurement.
{"formula": "CuAuIn2Se4", "space_group": "I-42m", "property": "electronic permittivity and Born charges", "method": {"name": "HSE06 perturbation theory, with the ions held, on the structure from r²SCAN+rVV10", "program": "dft", "known_error": "In our tests of HSE06 on 19 crystals without moments, the electronic permittivity was typically 2% from the measured one, and at worst 35% too low."}, "notes": ["HSE06, or a U, can also open a gap in a crystal that is really a metal, and an insulator's response then doesn't apply to it.", "The structure's stability wasn't tested in HSE06.", "The remaining notes are on the crystal's structure and ground state.", "The ground state's two gaps alone don't show whether spin–orbit coupling has inverted the bands.", "r²SCAN+rVV10 puts Cu's and Ag's filled d levels too high, so such a compound's gap is typically 0.6 to 1.1 eV too narrow, and can close."], "caution": "Some of these results are doubtful; see the notes after them.", "structure": {"cell": {"a": 5.918, "c": 11.695}, "sites": [["Cu", "2a", 0, 0, 0], ["Au", "2b", 0, 0, 0.5], ["In", "4d", 0, 0.5, 0.25], ["Se", "8i", 0.2353, 0.2353, 0.1159]], "relaxed_in": "r²SCAN+rVV10", "starting_structure": "a calculated one from the Alexandria database"}, "values": {"electronic_permittivity": null, "refractive_index": null, "principal_refractive_indices": null, "birefringence": null, "reflectance_below_the_gap": null, "electronic_polarisability_Å3_per_formula_unit": null, "electronic_permittivity_tensor": null, "born_charges_e": null}, "ground_state": {"method": "r²SCAN+rVV10", "program": "dft", "energy_above_hull_meV_per_atom": 55, "magnetic_order": "none"}, "notes_on_the_results": {"notes": ["The numbers that follow are only as calculated, and are too unsure to count as results. The response to a field didn't converge with the k-points of our usual mesh, and no finer one was run. In HSE06 the least direct gap is under our limit of 0.3 eV, below which the response to a field may not be converged.", "Electronic permittivity ε∞, with the ions held: 9.79 in the plane of a and b and 10.09 along c, with a mean of 9.89. Well below the gap and above the vibrations, the mean gives a refractive index of 3.146, and the birefringence is 0.048, with the higher index for a field along c.", "Born charges in e, as means over directions: Cu +1.38, Au +2.32, In +2.86 (principal values +2.48, +3.04 and +3.04), Se −2.35 (principal values −3.19, −2.07 and −1.80).", "The crystal has no gap in r²SCAN+rVV10, and a separate run found one of 0.23 eV in HSE06. Band gap in HSE06, with spin–orbit coupling: 0.17 eV, against 0.23 eV without it.", "Where the gap without exact exchange is narrow or closed, as it is here, HSE06's electronic permittivity can be far off."]}, "run_times": {"this_property": ["HSE06 single point (8 atoms, 36 k-points): 29 s on 16 vCPUs (Intel Xeon).", "HSE06 DFPT permittivity and Born charges with their ground state (8 atoms, 36 k-points): 23 min on 16 vCPUs (Intel Xeon).", "Together these used 6.2 vCPU-hours."]}}